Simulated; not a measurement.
{"series": "Wet etching of Si(OSiH₃)₃–SiH₃, with 3 further water molecules", "what_changes": "the etchant", "about": "These values are gathered from the members' own records, and the series may have further members that aren't given here. A pair of members is compared in the methods that have both. The methods disagree on it if two put it in opposite orders, each by more than any stated margin, and it's otherwise too close to tell if one is within that margin. Signs are counted likewise. A percentage is null where the mean size is within the margin. Agreement between methods doesn't show that they're right.", "quantities": [{"quantity": "the free-energy barrier at 25 °C, in kJ/mol, as the largest rise from the separate reactants, their complex or an intermediate", "methods_and_checks": ["Each cluster is a free molecule, whose name gives the bond that breaks after a dash, or as atoms 1 and 2 of its SMILES, and one step's rate isn't a film's etch rate. The functionals' values are def2-TZVPD single points by PySCF 2.15.1, in SMD water unless another continuum is named, on B3LYP-D4's structures, which a learned potential proposed, and with B3LYP-D4's vibrations. Any CCSD(T) is Psi4 1.11's DLPNO, with MP2's correction to the basis limit and ωB97M-V's solvation. The separate reactants are the cluster alone, and the etchant with its waters, each at 1 mol/L but for water, which is pure. Every method's barrier is along the path whose top is the lowest found by ωB97M-V, though it may start from a minimum beside that path, and every method's highest free energy is on that same path, which needn't be the lowest by the other methods. These calculations missed their check against measurements. ωB97M-V's barriers are 13 kJ/mol (17%) off on average for molecules in water, and order 49 of 53 clearly different pairs rightly, but its differences are about as far off as the measured ones are large. Against films' etch rates it's 27 kJ/mol (30%) off for Si, Ge and their compounds, and 44 (54%) too low for metals' oxides. It orders only 24 of 35 clear pairs of films rightly, and wrongly makes nitride faster than silica in dilute HF, and Ge slower than Si in H₂O₂.", {"for": ["OH⁻"], "about": "Water's own path also runs in such a bath, so a barrier above water's doesn't mean that this etchant slows the step."}, {"for": ["H₂O₂, as an oxidant", "HO₂⁻, as an oxidant", "peracetic acid, as an oxidant"], "about": "In our oxidations by peroxides, ωB97M-V is on average 14 kJ/mol (about 12% of the barrier) above CCSD(T) at 100 highest saddles whose O–O is over 1.7 Å, by up to 49, but on average level with it at 292 shorter ones. So a barrier with a long O–O is probably too high, and its choice between two mechanisms with unlike O–O lengths is unreliable."}, {"for": ["H₂O₂, as an oxidant", "HO₂⁻, as an oxidant", "peracetic acid, as an oxidant"], "about": "The products' complex is the lowest oxidised form that was found, which may lie further steps beyond the last saddle."}], "members": [{"member": "water", "note": "Associative.", "ωB97M-V": 114.3, "PBE0-D3(BJ)": 116.7, "r²SCAN-D4": 113.6, "LC-ωPBE-D3(BJ)": 126.5, "ωB97M-V in C-PCM": 122.9}, {"member": "OH⁻", "note": "Associative.", "ωB97M-V": 42.5, "PBE0-D3(BJ)": 47.1, "r²SCAN-D4": 38.3, "LC-ωPBE-D3(BJ)": 49.2, "ωB97M-V in C-PCM": 48.0}, {"member": "HF", "note": "Associative.", "ωB97M-V": 99.8, "PBE0-D3(BJ)": 104.9, "r²SCAN-D4": 99.3, "LC-ωPBE-D3(BJ)": 115.4, "ωB97M-V in C-PCM": 116.4}, {"member": "F⁻", "note": "Associative.", "ωB97M-V": 64.8, "PBE0-D3(BJ)": 74.7, "r²SCAN-D4": 68.0, "LC-ωPBE-D3(BJ)": 83.3, "ωB97M-V in C-PCM": 65.0}, {"member": "HF₂⁻", "note": "Associative. Its record lists a doubt.", "ωB97M-V": 85.7, "PBE0-D3(BJ)": 89.3, "r²SCAN-D4": 83.0, "LC-ωPBE-D3(BJ)": 106.3, "ωB97M-V in C-PCM": 86.3}, {"member": "H₂O₂, as an oxidant", "note": "Oxidation in one step.", "ωB97M-V": 114.8, "PBE0-D3(BJ)": 98.5, "r²SCAN-D4": 58.2, "LC-ωPBE-D3(BJ)": 134.7, "ωB97M-V in C-PCM": 122.7}, {"member": "HO₂⁻, as an oxidant", "note": "Oxidation in several steps. Its record lists a doubt.", "ωB97M-V": 49.8, "PBE0-D3(BJ)": 52.9, "r²SCAN-D4": 46.0, "LC-ωPBE-D3(BJ)": 69.5, "ωB97M-V in C-PCM": 50.4}, {"member": "peracetic acid, as an oxidant", "note": "Oxidation in several steps.", "ωB97M-V": 85.5, "PBE0-D3(BJ)": 77.7, "r²SCAN-D4": 65.4, "LC-ωPBE-D3(BJ)": 100.3, "ωB97M-V in C-PCM": 96.8}], "agreement": {"margin": 4.0, "all methods": {"on_each_member's_sign": {"agree": 8, "disagree": 0}, "on_each_pair's_order": {"agree": 20, "disagree": 6, "too_close_to_tell": 2}}, "PBE0-D3(BJ) against ωB97M-V": {"on_each_member's_sign": {"agree": 8, "disagree": 0}, "on_each_pair's_order": {"agree": 24, "disagree": 1, "too_close_to_tell": 3}, "mean_difference": 0.575, "mean_absolute_difference_as_percent_of_the_mean_size": 8.0, "mean_absolute_difference_in_changes_between_members_as_percent_of_their_mean_size": 27.3}, "r²SCAN-D4 against ωB97M-V": {"on_each_member's_sign": {"agree": 8, "disagree": 0}, "on_each_pair's_order": {"agree": 21, "disagree": 4, "too_close_to_tell": 3}, "mean_difference": -10.7, "mean_absolute_difference_as_percent_of_the_mean_size": 14.0, "mean_absolute_difference_in_changes_between_members_as_percent_of_their_mean_size": 56.6}, "LC-ωPBE-D3(BJ) against ωB97M-V": {"on_each_member's_sign": {"agree": 8, "disagree": 0}, "on_each_pair's_order": {"agree": 26, "disagree": 0, "too_close_to_tell": 2}, "mean_difference": 16.0, "mean_absolute_difference_as_percent_of_the_mean_size": 19.5, "mean_absolute_difference_in_changes_between_members_as_percent_of_their_mean_size": 16.4}, "ωB97M-V in C-PCM against ωB97M-V": {"on_each_member's_sign": {"agree": 8, "disagree": 0}, "on_each_pair's_order": {"agree": 25, "disagree": 0, "too_close_to_tell": 3}, "mean_difference": 6.41, "mean_absolute_difference_as_percent_of_the_mean_size": 7.8, "mean_absolute_difference_in_changes_between_members_as_percent_of_their_mean_size": 20.9}}}, {"quantity": "the path's highest free energy above the separate reactants at 25 °C, in kJ/mol", "methods_and_checks": ["Each cluster is a free molecule, whose name gives the bond that breaks after a dash, or as atoms 1 and 2 of its SMILES, and one step's rate isn't a film's etch rate. The functionals' values are def2-TZVPD single points by PySCF 2.15.1, in SMD water unless another continuum is named, on B3LYP-D4's structures, which a learned potential proposed, and with B3LYP-D4's vibrations. Any CCSD(T) is Psi4 1.11's DLPNO, with MP2's correction to the basis limit and ωB97M-V's solvation. The separate reactants are the cluster alone, and the etchant with its waters, each at 1 mol/L but for water, which is pure. Every method's barrier is along the path whose top is the lowest found by ωB97M-V, though it may start from a minimum beside that path, and every method's highest free energy is on that same path, which needn't be the lowest by the other methods. These calculations missed their check against measurements. ωB97M-V's barriers are 13 kJ/mol (17%) off on average for molecules in water, and order 49 of 53 clearly different pairs rightly, but its differences are about as far off as the measured ones are large. Against films' etch rates it's 27 kJ/mol (30%) off for Si, Ge and their compounds, and 44 (54%) too low for metals' oxides. It orders only 24 of 35 clear pairs of films rightly, and wrongly makes nitride faster than silica in dilute HF, and Ge slower than Si in H₂O₂.", {"for": ["OH⁻"], "about": "Water's own path also runs in such a bath, so a barrier above water's doesn't mean that this etchant slows the step."}, {"for": ["H₂O₂, as an oxidant", "HO₂⁻, as an oxidant", "peracetic acid, as an oxidant"], "about": "In our oxidations by peroxides, ωB97M-V is on average 14 kJ/mol (about 12% of the barrier) above CCSD(T) at 100 highest saddles whose O–O is over 1.7 Å, by up to 49, but on average level with it at 292 shorter ones. So a barrier with a long O–O is probably too high, and its choice between two mechanisms with unlike O–O lengths is unreliable."}, {"for": ["H₂O₂, as an oxidant", "HO₂⁻, as an oxidant", "peracetic acid, as an oxidant"], "about": "The products' complex is the lowest oxidised form that was found, which may lie further steps beyond the last saddle."}], "members": [{"member": "water", "ωB97M-V": 114.3, "PBE0-D3(BJ)": 116.7, "r²SCAN-D4": 113.6, "LC-ωPBE-D3(BJ)": 126.5, "ωB97M-V in C-PCM": 122.9}, {"member": "OH⁻", "ωB97M-V": 42.5, "PBE0-D3(BJ)": 47.1, "r²SCAN-D4": 38.3, "LC-ωPBE-D3(BJ)": 49.2, "ωB97M-V in C-PCM": 48.0}, {"member": "HF", "ωB97M-V": 99.8, "PBE0-D3(BJ)": 104.9, "r²SCAN-D4": 99.3, "LC-ωPBE-D3(BJ)": 115.4, "ωB97M-V in C-PCM": 116.4}, {"member": "F⁻", "ωB97M-V": 64.8, "PBE0-D3(BJ)": 74.7, "r²SCAN-D4": 68.0, "LC-ωPBE-D3(BJ)": 83.3, "ωB97M-V in C-PCM": 65.0}, {"member": "HF₂⁻", "ωB97M-V": 85.7, "PBE0-D3(BJ)": 89.3, "r²SCAN-D4": 83.0, "LC-ωPBE-D3(BJ)": 106.3, "ωB97M-V in C-PCM": 86.3}, {"member": "H₂O₂, as an oxidant", "ωB97M-V": 114.8, "PBE0-D3(BJ)": 98.5, "r²SCAN-D4": 58.2, "LC-ωPBE-D3(BJ)": 134.7, "ωB97M-V in C-PCM": 122.7}, {"member": "HO₂⁻, as an oxidant", "ωB97M-V": 49.8, "PBE0-D3(BJ)": 52.9, "r²SCAN-D4": 46.0, "LC-ωPBE-D3(BJ)": 69.5, "ωB97M-V in C-PCM": 50.4}, {"member": "peracetic acid, as an oxidant", "ωB97M-V": 85.5, "PBE0-D3(BJ)": 77.7, "r²SCAN-D4": 65.4, "LC-ωPBE-D3(BJ)": 100.3, "ωB97M-V in C-PCM": 96.8}], "agreement": {"margin": 4.0, "all methods": {"on_each_member's_sign": {"agree": 8, "disagree": 0}, "on_each_pair's_order": {"agree": 20, "disagree": 6, "too_close_to_tell": 2}}, "PBE0-D3(BJ) against ωB97M-V": {"on_each_member's_sign": {"agree": 8, "disagree": 0}, "on_each_pair's_order": {"agree": 24, "disagree": 1, "too_close_to_tell": 3}, "mean_difference": 0.575, "mean_absolute_difference_as_percent_of_the_mean_size": 8.0, "mean_absolute_difference_in_changes_between_members_as_percent_of_their_mean_size": 27.3}, "r²SCAN-D4 against ωB97M-V": {"on_each_member's_sign": {"agree": 8, "disagree": 0}, "on_each_pair's_order": {"agree": 21, "disagree": 4, "too_close_to_tell": 3}, "mean_difference": -10.7, "mean_absolute_difference_as_percent_of_the_mean_size": 14.0, "mean_absolute_difference_in_changes_between_members_as_percent_of_their_mean_size": 56.6}, "LC-ωPBE-D3(BJ) against ωB97M-V": {"on_each_member's_sign": {"agree": 8, "disagree": 0}, "on_each_pair's_order": {"agree": 26, "disagree": 0, "too_close_to_tell": 2}, "mean_difference": 16.0, "mean_absolute_difference_as_percent_of_the_mean_size": 19.5, "mean_absolute_difference_in_changes_between_members_as_percent_of_their_mean_size": 16.4}, "ωB97M-V in C-PCM against ωB97M-V": {"on_each_member's_sign": {"agree": 8, "disagree": 0}, "on_each_pair's_order": {"agree": 25, "disagree": 0, "too_close_to_tell": 3}, "mean_difference": 6.41, "mean_absolute_difference_as_percent_of_the_mean_size": 7.8, "mean_absolute_difference_in_changes_between_members_as_percent_of_their_mean_size": 20.9}}}, {"quantity": "the free energy of the whole reaction with the neutral reagent, between separate molecules with no explicit water at 25 °C, in kJ/mol", "methods_and_checks": ["Each cluster is a free molecule, whose name gives the bond that breaks after a dash, or as atoms 1 and 2 of its SMILES, and one step's rate isn't a film's etch rate. The functionals' values are def2-TZVPD single points by PySCF 2.15.1, in SMD water unless another continuum is named, on B3LYP-D4's structures, which a learned potential proposed, and with B3LYP-D4's vibrations. Any CCSD(T) is Psi4 1.11's DLPNO, with MP2's correction to the basis limit and ωB97M-V's solvation. The separate reactants are the cluster alone, and the etchant with its waters, each at 1 mol/L but for water, which is pure.", "Against eight measured equilibria, ωB97M-V's net reactions are 28 kJ/mol (109%) too favourable for the four in which HF replaces a borate's OH, and 6 (47%) off on average for the rest.", {"for": ["HF"], "about": "Against the NBS tables (Wagman et al., J. Phys. Chem. Ref. Data 11, Suppl. 2, 1982), ωB97M-V in SMD hydrates a lone HF 14 kJ/mol (43%) too weakly, and a water 4 kJ/mol (16%) too strongly, which by itself makes the side with HF too high."}], "members": [{"member": "water", "ωB97M-V": -125.1, "PBE0-D3(BJ)": -105.1, "r²SCAN-D4": -121.0, "LC-ωPBE-D3(BJ)": -110.3, "CCSD(T)": -121.0, "ωB97M-V in C-PCM": -129.7}, {"member": "HF", "ωB97M-V": -157.4, "PBE0-D3(BJ)": -135.5, "r²SCAN-D4": -155.5, "LC-ωPBE-D3(BJ)": -140.6, "CCSD(T)": -154.7, "ωB97M-V in C-PCM": -160.0}, {"member": "H₂O₂, as an oxidant", "ωB97M-V": -545.4, "PBE0-D3(BJ)": -519.8, "r²SCAN-D4": -536.3, "LC-ωPBE-D3(BJ)": -533.7, "CCSD(T)": -555.8, "ωB97M-V in C-PCM": -548.3}, {"member": "peracetic acid, as an oxidant", "ωB97M-V": -548.8, "PBE0-D3(BJ)": -520.8, "r²SCAN-D4": -530.1, "LC-ωPBE-D3(BJ)": -538.1, "CCSD(T)": -556.5, "ωB97M-V in C-PCM": -549.7}], "agreement": {"margin": 4.0, "all methods": {"on_each_member's_sign": {"agree": 4, "disagree": 0}, "on_each_pair's_order": {"agree": 5, "disagree": 1}}, "PBE0-D3(BJ) against ωB97M-V": {"on_each_member's_sign": {"agree": 4, "disagree": 0}, "on_each_pair's_order": {"agree": 5, "disagree": 0, "too_close_to_tell": 1}, "mean_difference": 23.9, "mean_absolute_difference_as_percent_of_the_mean_size": 6.9, "mean_absolute_difference_in_changes_between_members_as_percent_of_their_mean_size": 1.7}, "r²SCAN-D4 against ωB97M-V": {"on_each_member's_sign": {"agree": 4, "disagree": 0}, "on_each_pair's_order": {"agree": 5, "disagree": 0, "too_close_to_tell": 1}, "mean_difference": 8.45, "mean_absolute_difference_as_percent_of_the_mean_size": 2.5, "mean_absolute_difference_in_changes_between_members_as_percent_of_their_mean_size": 3.3}, "LC-ωPBE-D3(BJ) against ωB97M-V": {"on_each_member's_sign": {"agree": 4, "disagree": 0}, "on_each_pair's_order": {"agree": 5, "disagree": 0, "too_close_to_tell": 1}, "mean_difference": 13.5, "mean_absolute_difference_as_percent_of_the_mean_size": 3.9, "mean_absolute_difference_in_changes_between_members_as_percent_of_their_mean_size": 1.3}, "CCSD(T) against ωB97M-V": {"on_each_member's_sign": {"agree": 4, "disagree": 0}, "on_each_pair's_order": {"agree": 5, "disagree": 0, "too_close_to_tell": 1}, "mean_difference": -2.83, "mean_absolute_difference_as_percent_of_the_mean_size": 1.8, "mean_absolute_difference_in_changes_between_members_as_percent_of_their_mean_size": 3.2}, "ωB97M-V in C-PCM against ωB97M-V": {"on_each_member's_sign": {"agree": 4, "disagree": 0}, "on_each_pair's_order": {"agree": 5, "disagree": 0, "too_close_to_tell": 1}, "mean_difference": -2.75, "mean_absolute_difference_as_percent_of_the_mean_size": 0.8, "mean_absolute_difference_in_changes_between_members_as_percent_of_their_mean_size": 0.7}}}]}